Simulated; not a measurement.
{"formula": "YRuSn3", "space_group": "I4mm", "property": "relaxed structure and formation energy", "method": {"name": "r²SCAN", "program": "dft", "known_error": "On alloys and other crystals with few anions or none in our tests, it missed measured formation enthalpies by 0.05 eV per atom and volumes by 1.5% on average. Its competing phases and elements may have used any of our builds. Put on one zero, their energies agreed within 0.13 meV per atom in nine of ten, but about one magnetic run in fifty ended in another state."}, "notes": ["A learned potential took the relaxation's first steps, and DFT finished it. No distortion of lower symmetry was looked for, except any that an order of spins or orbitals brings, so the crystal may be unstable against one.", "The values with spin–orbit coupling rest on a further run, with no atom moved. All the others leave it out.", "The hull is built from a list of measured and predicted phases of these elements, in the same method. Most of those were relaxed by a learned potential and then loosely by DFT, which in a few left the potential's cell as it was.", "In our tests the cohesive energies of 22 transition metals missed by 0.4 eV per atom on average, and a compound carries its elements' errors in proportion.", "The states at the Fermi level are averaged over about 0.1 eV.", "A label such as Sn1 counts that element's sites, in the structure's order.", "The formation energy is relative to hcp Y (ferromagnetic in r²SCAN, unlike the real metal; the moments lower that metal by about 40 meV per Y atom), hcp Ru and grey Sn.", "r²SCAN puts grey tin, the reference for Sn, about 0.1 eV per atom too far below white tin, the metal (against the real difference in Mehl et al., arXiv:2010.07168). So a metal's formation energy can be about 0.1 eV too high for each Sn atom, as our fit to measured intermetallics also finds, with a wide scatter. That changes its energy above the hull only where elemental Sn is a competing phase."], "structure": {"cell": {"a": 4.692, "c": 11.026}, "sites": [["Y", "2a", 0, 0, 0], ["Ru", "2a", 0, 0, 0.3308], ["Sn", "2a", 0, 0, 0.5562], ["Sn", "4b", 0, 0.5, 0.2371]], "relaxed_in": "r²SCAN", "before_relaxation": {"source": "a guess, made by putting other elements into a known structure and scaling its cell", "space_group": "I4mm", "cell": {"a": 4.737, "c": 10.825}, "sites": [["Y", "2a", 0, 0, 0], ["Ru", "2a", 0, 0, 0.3393], ["Sn", "2a", 0, 0, 0.5734], ["Sn", "4b", 0, 0.5, 0.2392]]}}, "values": {"formation_energy_eV_per_atom": -0.32, "energy_above_hull_meV_per_atom": 172, "cohesive_energy_eV_per_atom": 4.36, "band_gap_eV": 0.0, "states_at_fermi_level_per_eV_per_atom": 0.37, "unenhanced_sommerfeld_coefficient_mJ_per_K2_per_mol_of_atoms": 0.87, "density_g_per_cm3": 7.47, "volume_Å3_per_atom": 24.28, "magnetic_order": "none", "formation_energy_with_spin_orbit_eV_per_atom": -0.318, "band_gap_with_spin_orbit_eV": 0.0, "states_at_fermi_level_with_spin_orbit_per_eV_per_atom": 0.37, "dimensions_of_bonding": 3, "is_polar": true, "nearest_neighbours_Å": {"Ru–Sn": 2.49, "Y–Sn": 3.38}, "neighbours": {"Y": "12 Sn (4 at 3.38, 4 at 3.51 and 4 at 3.73 Å) and 5 Ru (1 at 3.65 and 4 at 3.81 Å)", "Ru": "5 Sn (1 at 2.49 and 4 at 2.56 Å) and 5 Y (1 at 3.65 and 4 at 3.81 Å)", "Sn1": "1 Ru at 2.49 Å, 4 Sn at 3.08 Å and 4 Y at 3.38 Å", "Sn2": "2 Ru at 2.56 Å (132° apart), 6 Sn (2 at 3.08 and 4 at 3.32 Å) and 4 Y (2 at 3.51 and 2 at 3.73 Å)"}, "lowest_mixture_of_other_formulas": [{"formula": "Y7Ru6Sn23", "space_group": "P-3m1", "share_of_atoms": 0.697, "formation_energy_eV_per_atom": -0.485, "structure_is_by_analogy": true}, {"formula": "YRuSn2", "space_group": "Cmcm", "share_of_atoms": 0.232, "formation_energy_eV_per_atom": -0.559, "structure_is_from": "OQMD"}, {"formula": "YRu4Sn6", "space_group": "I-42m", "share_of_atoms": 0.071, "formation_energy_eV_per_atom": -0.329, "structure_is_from": "the Materials Project"}], "energy_above_that_mixture_meV_per_atom": 172}, "notes_on_the_results": {"notes": ["Another structure of this formula, one built by analogy with a form of SmRuSn₃, in space group Pm-3n, lies 135 meV per atom below the crystal. That structure has a formation energy of −0.455 eV per atom and 22.6 Å³ per atom, and is listed with 40 atoms in its primitive cell. On its own mesh of k-points, that structure's gap is zero in r²SCAN.", "No lower state came from starting with parallel or opposed spins."]}, "run_times": {"relaxation_and_ground_state": ["The learned potential PET-MAD, first guess at the structure, which DFT may not use (5 atoms): 18 s on 4 vCPUs (AMD EPYC).", "r²SCAN single point, 8 runs: from 11 s (5 atoms, 256 k-points, spin-polarised, light settings) to 44 s (10 atoms, 128 k-points, spin-polarised, light settings) on 4 vCPUs (Intel Xeon), summing to 3.0 min.", "r²SCAN single point (10 atoms, 128 k-points, spin-polarised, light settings): 11 s on 16 vCPUs (AMD EPYC).", "r²SCAN relaxation (5 atoms, 400 k-points, 5 steps): 31 s on 4 vCPUs (Intel Xeon).", "r²SCAN single point with band energies (5 atoms, 400 k-points, bands at 153 k-points): 21 s on 4 vCPUs (Intel Xeon).", "r²SCAN single point with density of states (5 atoms, 147 k-points, 1,176-point k-mesh for the density of states): 21 s on 4 vCPUs (Intel Xeon).", "r²SCAN+SOC single point with density of states (5 atoms, 147 k-points, 1,176-point k-mesh for the density of states): 25 s on 16 vCPUs (Intel Xeon).", "Together these used 28 vCPU-minutes."]}}